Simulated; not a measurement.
{"material": "amorphous SiO₂/largely crystalline HfO₂ with an oxide layer of 50% Be and 50% Sn", "family": "dipole layers between amorphous silica and largely crystalline hafnia", "design": {"dopant": "Sn", "codopant": "Be", "share": 50}, "added_cations_1e14_per_cm2": {"Be": 3.63, "Sn": 3.63}, "method": "Learned potentials made this structure. NEP89 quenched the two films, and PET-MAD relaxed them, and then, with every mass set to 25 u, melted the middle of the stack at 5000 K, held it at 3200 K for 4.5 ps, cooled it to 1400 K in 9 ps and then to 100 K, and relaxed it. r²SCAN at 500 eV (PAW, Γ point, dipole correction) then relaxed it for up to 12 steps, towards 0.12 eV/Å. Atoms tagged 0 stayed where the potentials put them, and those tagged 2 moved as one body. The undoped stacks' and crystalline oxides' values were calculated beforehand in the DFT code, with the same PAW files. A threshold shift is the vacuum step of a blank, which is the same stack with a layer of HfO₂, less this stack's.", "check_against_measurements": "This method missed its check: for six elements, differences between mean shifts were 0.32 V off, where 0.25 was allowed and predicting no change gives 0.44. That supports a large change's direction, and not its size. The other quantities are unchecked. No measured shift was compared for Be. No measured shift was compared for Sn.", "limits": "There is no silicon channel, gate metal or fixed charge, and the layer was put at the interface by hand. The potentials have no explicit long-range electrostatics. PET-MAD's energies favour large dipoles more than r²SCAN's do, so it probably exaggerates differences between layers. The slab's free faces can set its gap. The melt's height is fixed by an assumed volume for each oxide, which the added thickness mostly repeats.", "note": "This is one small glass. Its step scatters from glass to glass by 0.6 to 1.2 V, depending on the layer, so only the mean of many is a prediction. A state's shares are as the DFT code divides it among the atoms, and another division would give other shares.", "zero_of_the_shifts": "The blank only adds HfO₂ to HfO₂, which should shift nothing, yet its vacuum step lies 0.26 ± 0.05 V from that of the stack with no layer, for an unknown cause. So the zero of these shifts is unsure by about that much, and those from the blank were mostly more negative than the measured ones.", "threshold_shift_of_all_cells_V": {"mean": -0.002, "standard_error": 0.074, "cells": 120, "mean_from_the_stack_with_no_layer": 0.257}, "r2SCAN": {"vacuum_step_hafnia_less_silica_eV": -1.283, "slab_gap_eV": 3.499, "highest_filled_state_shares": {"Si": 0.0, "O": 0.96, "Hf": 0.04, "Be": 0.0, "Sn": 0.0}, "lowest_empty_state_shares": {"Si": 0.04, "O": 0.58, "Hf": 0.04, "Be": 0.03, "Sn": 0.31}, "threshold_shift_V": -0.558, "largest_force_left_eV_per_angstrom": 0.075, "dopants": {"Be": {"effective_coordination_number": 3.14, "oxygen_bond_angstrom": 1.591, "share_of_its_oxygens_on_Si": 0.17, "share_of_its_oxygens_on_Hf": 0.75}, "Sn": {"effective_coordination_number": 4.59, "oxygen_bond_angstrom": 2.013, "share_of_its_oxygens_on_Si": 0.47, "share_of_its_oxygens_on_Hf": 0.47}}, "Si_O_Si_bridges": 43, "oxygens_on_one_Si": 10, "O_O_bonds": 0}, "structure_from_the_learned_potentials": {"cell_angstrom": [10.5, 10.5, 29.0], "elements": "Si O O O O Si Si O O O Si O Si O O Si Si O Si Si O O O O O O O Si O O Si O O O O O O O Si O Si Si O O Si O Si O O O O Si O O O O Si O O O Si O O Si O O Si O O Si Si Si O O O O Hf O O Hf Hf O O O O O Hf O O O O O Hf O O O Hf O O O O O O Hf O O Hf Hf Hf O O O O O Hf O O Hf Hf Hf O O Hf O O Hf O O O O Hf Hf O O Hf O Hf O Hf Hf O Hf Hf O O O Be Sn Be O O O O Be Sn O Be O O O Sn O Sn O", "tags": "11111010010010001101010101001101001111001001101010010010000111100101101111211121121112111212112221221111212212122111111222222121212211222212222211111111111111111111", "positions_angstrom": [[8.699, 4.754, 11.79], [7.497, 9.82, 12.231], [1.93, 8.171, 11.332], [6.64, 1.259, 10.805], [5.12, 2.641, 17.698], [1.683, 9.349, 6.207], [9.13, 6.966, 9.82], [3.358, 4.165, 8.803], [4.925, 0.256, 5.964], [8.508, 8.263, 10.537], [9.61, 0.079, 6.391], [5.833, 0.377, 8.431], [2.795, 1.826, 11.628], [0.012, 7.313, 9.083], [5.95, 8.423, 5.635], [5.747, 9.278, 8.701], [7.966, 2.157, 10.424], [10.147, 4.175, 12.333], [7.364, 8.308, 6.479], [3.777, 2.151, 14.431], [2.105, 6.207, 8.05], [9.179, 0.332, 14.057], [8.967, 1.576, 6.213], [7.572, 0.258, 16.273], [4.511, 8.769, 7.756], [5.692, 9.232, 10.31], [7.072, 8.589, 8.062], [4.584, 9.181, 6.162], [9.054, 1.685, 11.645], [2.179, 0.32, 12.039], [1.116, 0.447, 8.512], [3.784, 2.273, 12.811], [8.209, 4.13, 6.903], [3.106, 8.949, 5.484], [8.55, 7.738, 13.283], [1.95, 5.648, 12.495], [7.895, 3.746, 10.801], [4.162, 8.744, 15.715], [8.014, 2.541, 7.135], [8.266, 6.064, 8.804], [8.728, 8.81, 12.069], [0.682, 6.831, 7.679], [0.907, 7.991, 6.6], [10.242, 9.457, 12.054], [6.157, 10.31, 11.483], [1.533, 2.036, 8.497], [9.431, 1.768, 13.272], [8.243, 2.182, 8.707], [1.28, 5.021, 10.129], [2.145, 10.183, 7.519], [6.48, 2.259, 6.728], [1.221, 9.612, 11.388], [10.131, 0.107, 7.949], [10.202, 5.732, 7.023], [1.709, 3.0, 11.564], [7.892, 6.78, 6.31], [8.597, 5.654, 7.254], [3.987, 2.076, 7.537], [8.492, 9.428, 6.072], [9.376, 6.01, 11.062], [1.118, 4.49, 11.658], [3.52, 6.332, 10.471], [7.638, 5.31, 12.868], [5.31, 1.259, 7.168], [0.48, 10.253, 5.513], [3.491, 1.826, 10.152], [3.064, 2.584, 8.735], [1.092, 10.234, 9.925], [3.889, 7.494, 12.945], [2.675, 5.5, 9.37], [2.834, 6.919, 11.873], [7.804, 6.472, 14.015], [3.842, 0.131, 19.769], [3.852, 2.698, 19.837], [2.047, 9.259, 21.702], [7.126, 0.127, 19.857], [7.339, 9.396, 18.188], [7.267, 7.889, 19.619], [9.046, 9.259, 21.701], [3.825, 9.384, 17.931], [2.014, 6.864, 19.475], [3.797, 8.933, 23.515], [3.86, 5.403, 19.873], [8.74, 5.836, 15.153], [0.463, 0.134, 19.819], [2.043, 1.286, 21.501], [0.463, 4.066, 18.221], [9.062, 5.069, 17.995], [2.123, 0.008, 17.864], [5.546, 4.008, 21.701], [7.398, 2.679, 19.179], [9.047, 4.011, 21.704], [5.58, 6.702, 19.312], [0.291, 7.92, 19.545], [3.796, 1.24, 23.455], [0.295, 6.492, 23.466], [3.798, 10.372, 21.984], [7.354, 3.66, 16.728], [7.297, 6.491, 23.46], [2.047, 4.011, 21.699], [5.331, 1.91, 14.811], [2.989, 6.032, 15.644], [1.976, 7.958, 17.521], [5.538, 1.503, 19.427], [0.299, 3.681, 23.514], [0.339, 5.426, 19.846], [5.546, 7.787, 23.091], [0.295, 10.374, 21.985], [9.168, 4.034, 15.793], [7.295, 3.681, 23.516], [3.009, 0.694, 14.779], [0.296, 8.935, 23.514], [9.044, 1.287, 21.504], [2.164, 2.902, 17.939], [3.785, 4.039, 18.31], [5.047, 5.58, 17.557], [0.373, 2.696, 19.758], [9.158, 1.66, 19.35], [9.005, 6.709, 19.277], [9.046, 7.787, 23.092], [9.048, 6.538, 21.507], [3.798, 6.491, 23.463], [5.546, 2.536, 23.09], [5.544, 1.286, 21.505], [0.296, 1.241, 23.457], [2.11, 1.45, 19.408], [7.294, 8.932, 23.515], [8.994, 8.1, 17.759], [5.544, 6.534, 21.507], [5.521, 0.129, 17.821], [9.046, 2.536, 23.09], [2.045, 7.788, 23.095], [2.113, 5.493, 17.972], [7.163, 5.321, 19.607], [0.297, 5.126, 21.992], [5.547, 9.258, 21.699], [3.797, 5.125, 21.99], [7.297, 1.24, 23.462], [0.265, 9.406, 18.098], [7.297, 5.123, 21.989], [2.045, 6.538, 21.51], [2.046, 2.536, 23.087], [7.298, 10.374, 21.988], [3.796, 3.682, 23.515], [0.541, 1.873, 13.649], [3.093, 3.395, 15.152], [7.642, 4.139, 18.404], [0.957, 0.173, 14.55], [8.931, 0.083, 15.552], [9.061, 0.01, 18.296], [9.69, 2.632, 17.491], [4.972, 10.291, 12.594], [8.675, 2.862, 14.234], [2.185, 4.564, 15.449], [4.908, 6.849, 15.951], [5.699, 8.022, 17.606], [2.164, 6.594, 16.809], [3.799, 7.957, 19.384], [6.352, 6.871, 14.644], [1.744, 9.007, 13.95], [3.714, 9.324, 13.806], [0.687, 4.451, 16.04], [6.447, 1.908, 16.371], [10.367, 10.154, 16.133]]}, "structure_after_r2SCAN": {"cell_angstrom": [10.5, 10.5, 29.0], "elements": "Si O O O O Si Si O O O Si O Si O O Si Si O Si Si O O O O O O O Si O O Si O O O O O O O Si O Si Si O O Si O Si O O O O Si O O O O Si O O O Si O O Si O O Si O O Si Si Si O O O O Hf O O Hf Hf O O O O O Hf O O O O O Hf O O O Hf O O O O O O Hf O O Hf Hf Hf O O O O O Hf O O Hf Hf Hf O O Hf O O Hf O O O O Hf Hf O O Hf O Hf O Hf Hf O Hf Hf O O O Be Sn Be O O O O Be Sn O Be O O O Sn O Sn O", "tags": "11111010010010001101010101001101001111001001101010010010000111100101101111211121121112111212112221221111212212122111111222222121212211222212222211111111111111111111", "positions_angstrom": [[8.786, 4.73, 11.746], [7.604, 9.778, 12.254], [2.204, 8.285, 11.267], [6.775, 1.215, 10.799], [5.74, 2.366, 17.288], [1.683, 9.349, 6.207], [9.136, 6.958, 9.807], [3.358, 4.165, 8.803], [4.925, 0.256, 5.964], [8.501, 8.24, 10.519], [9.61, 0.079, 6.391], [5.833, 0.377, 8.431], [2.891, 1.931, 11.637], [0.012, 7.313, 9.083], [5.95, 8.423, 5.635], [5.747, 9.278, 8.701], [8.068, 2.129, 10.4], [10.221, 4.209, 12.383], [7.364, 8.308, 6.479], [4.233, 2.121, 14.33], [2.105, 6.207, 8.05], [9.552, 0.202, 13.856], [8.967, 1.576, 6.213], [8.032, 0.188, 16.045], [4.511, 8.769, 7.756], [5.768, 9.208, 10.308], [7.072, 8.589, 8.062], [4.584, 9.181, 6.162], [9.22, 1.675, 11.588], [2.124, 0.502, 12.081], [1.116, 0.447, 8.512], [3.971, 2.341, 12.744], [8.209, 4.13, 6.903], [3.106, 8.949, 5.484], [8.846, 7.698, 13.197], [2.01, 5.78, 12.479], [7.988, 3.706, 10.79], [4.552, 8.648, 15.562], [8.014, 2.541, 7.135], [8.266, 6.064, 8.804], [8.862, 8.797, 12.017], [0.682, 6.831, 7.679], [0.907, 7.991, 6.6], [10.377, 9.368, 11.896], [6.286, 10.274, 11.458], [1.533, 2.036, 8.497], [9.56, 1.704, 13.22], [8.243, 2.182, 8.707], [1.295, 5.04, 10.147], [2.145, 10.183, 7.519], [6.48, 2.259, 6.728], [1.367, 9.65, 11.38], [10.131, 0.107, 7.949], [10.202, 5.732, 7.023], [1.848, 3.133, 11.673], [7.892, 6.78, 6.31], [8.597, 5.654, 7.254], [3.987, 2.076, 7.537], [8.492, 9.428, 6.072], [9.456, 5.974, 11.01], [1.185, 4.588, 11.7], [3.587, 6.306, 10.427], [7.742, 5.278, 12.825], [5.31, 1.259, 7.168], [0.48, 10.253, 5.513], [3.514, 1.851, 10.147], [3.064, 2.584, 8.735], [1.227, 10.27, 9.921], [4.129, 7.45, 12.84], [2.675, 5.5, 9.37], [2.987, 6.963, 11.82], [8.131, 6.433, 13.918], [4.344, -0.094, 19.488], [4.426, 2.45, 19.426], [2.609, 9.032, 21.367], [7.716, -0.05, 19.55], [7.847, 9.19, 17.902], [7.794, 7.674, 19.295], [9.608, 9.032, 21.365], [4.343, 9.183, 17.724], [2.532, 6.611, 19.154], [4.359, 8.706, 23.18], [4.427, 5.12, 19.517], [9.161, 5.74, 14.926], [1.003, -0.093, 19.5], [2.605, 1.06, 21.165], [1.021, 3.836, 17.925], [9.688, 4.913, 17.632], [2.643, -0.206, 17.555], [6.108, 3.781, 21.365], [7.952, 2.496, 18.868], [9.609, 3.784, 21.369], [6.092, 6.445, 18.993], [0.803, 7.694, 19.264], [4.358, 1.013, 23.12], [0.857, 6.265, 23.13], [4.36, 10.145, 21.649], [7.882, 3.678, 16.504], [7.859, 6.264, 23.125], [2.61, 3.784, 21.364], [5.793, 1.787, 14.473], [3.413, 5.991, 15.311], [2.407, 7.726, 17.251], [6.119, 1.289, 19.064], [0.861, 3.454, 23.179], [0.909, 5.188, 19.528], [6.108, 7.56, 22.755], [0.857, 10.147, 21.65], [9.714, 3.962, 15.545], [7.857, 3.454, 23.181], [3.362, 0.742, 14.713], [0.858, 8.708, 23.178], [9.606, 1.06, 21.169], [2.678, 2.649, 17.602], [4.347, 3.751, 17.872], [5.54, 5.349, 17.205], [0.898, 2.462, 19.428], [9.673, 1.435, 19.037], [9.547, 6.525, 18.941], [9.608, 7.56, 22.756], [9.61, 6.312, 21.171], [4.36, 6.264, 23.127], [6.108, 2.309, 22.755], [6.106, 1.059, 21.169], [0.858, 1.014, 23.122], [2.649, 1.222, 19.084], [7.856, 8.705, 23.18], [9.527, 7.887, 17.424], [6.106, 6.307, 21.172], [6.035, -0.202, 17.644], [9.608, 2.309, 22.755], [2.607, 7.561, 22.759], [2.666, 5.254, 17.627], [7.729, 5.109, 19.249], [0.859, 4.899, 21.656], [6.109, 9.031, 21.363], [4.359, 4.898, 21.654], [7.859, 1.013, 23.126], [0.791, 9.183, 17.801], [7.859, 4.896, 21.654], [2.607, 6.312, 21.174], [2.608, 2.309, 22.751], [7.86, 10.147, 21.652], [4.358, 3.455, 23.179], [0.582, 2.106, 13.814], [3.768, 3.398, 15.198], [8.164, 3.961, 18.111], [1.352, 0.349, 14.407], [9.377, -0.084, 15.363], [9.58, -0.225, 18.014], [10.204, 2.466, 17.128], [5.064, 10.323, 12.515], [8.621, 2.638, 14.219], [2.714, 4.513, 15.221], [5.281, 6.723, 15.747], [6.181, 7.778, 17.328], [2.561, 6.398, 16.512], [4.312, 7.693, 19.103], [6.735, 6.935, 14.528], [2.012, 9.11, 13.786], [3.982, 9.239, 13.75], [1.218, 4.382, 15.716], [7.14, 1.962, 15.843], [10.821, 10.073, 15.902]]}, "run_times": ["melt and quench of 2 cells with the learned potential PET-MAD, 64 runs (164 atoms): 2,167 to 7,486 s each on 4 vCPUs (AMD EPYC, Intel Xeon).", "r²SCAN relaxation, 128 runs (164 atoms): 135 to 988 s each on 16 vCPUs (AMD EPYC, Intel Xeon).", "HSE06 single point, 4 runs (164 atoms): 730 to 1,393 s each on 16 vCPUs (AMD EPYC, Intel Xeon)."]}